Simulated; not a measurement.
{"formula": "C8H6ClNO", "space_group": "P2_1/c", "property": "electric field gradients and quadrupole couplings", "method": {"name": "r²SCAN+rVV10", "program": "dft", "known_error": "In our tests on 74 crystals, 83 quadrupole couplings of various elements lay typically 10% from the measured ones, and within 25% four times in five, though small ones can be far off."}, "notes": ["The gradients are for atoms at rest. Vzz is the tensor's principal value of largest size. A coupling is the size of eQVzz/h, for the isotope's tabulated quadrupole moment Q (Stone, IAEA, INDC(NDS)-0833, 2021). A site's number counts its element's sites in the structure's order.", "Our tests had no ²H, and no ¹⁴N in a molecule. Where water or a CH₃, NH₃ or NH₄ group turns, a measured coupling is an average, and can be far smaller.", "The remaining notes are on the crystal's structure and ground state.", "In a crystal of molecules, the gap in r²SCAN+rVV10 was typically 35 to 45% narrower than by G₀W₀ in our tests."], "caution": "Some of these results are doubtful; see the notes after them.", "structure": {"cell": {"a": 3.97, "b": 12.295, "c": 14.463, "beta": 91.89}, "sites": [["C", "4e", 0.0143, 0.1018, 0.1505], ["C", "4e", 0.0772, 0.5468, 0.2708], ["C", "4e", 0.0784, 0.7099, 0.3674], ["C", "4e", 0.0602, 0.2417, 0.0414], ["C", "4e", 0.2582, 0.6065, 0.2074], ["C", "4e", 0.2637, 0.7344, 0.8036], ["C", "4e", 0.2469, 0.14, 0.0127], ["C", "4e", 0.3525, 0.714, 0.2217], ["H", "4e", -0.0109, 0.5374, 0.7414], ["H", "4e", 0.1331, 0.7388, 0.0118], ["H", "4e", 0.233, 0.189, 0.5449], ["H", "4e", 0.3267, -0.0108, 0.0763], ["H", "4e", 0.3437, 0.6512, 0.8166], ["H", "4e", 0.4964, 0.7565, 0.1707], ["O", "4e", 0.41, 0.1276, 0.9426], ["N", "4e", 0.2035, 0.0628, 0.0784], ["Cl", "4e", 0.3758, 0.542, 0.1059]], "relaxed_in": "r²SCAN+rVV10", "starting_structure": "a measured one from the Crystallography Open Database"}, "values": {"sites": {"C1": {"Vzz_1e21_V_per_m2": -2.94, "asymmetry": 0.2}, "C2": {"Vzz_1e21_V_per_m2": 1.5, "asymmetry": 0.19}, "C3": {"Vzz_1e21_V_per_m2": 1.81, "asymmetry": 0.68}, "C4": {"Vzz_1e21_V_per_m2": 0.8, "asymmetry": 0.57}, "C5": {"Vzz_1e21_V_per_m2": -3.58, "asymmetry": 0.81}, "C6": {"Vzz_1e21_V_per_m2": 2.74, "asymmetry": 0.05}, "C7": {"Vzz_1e21_V_per_m2": 3.59, "asymmetry": 0.53}, "C8": {"Vzz_1e21_V_per_m2": 2.27, "asymmetry": 0.43}, "H1": {"Vzz_1e21_V_per_m2": 2.91, "asymmetry": 0.08, "isotope": "2H", "quadrupole_coupling_size_MHz": 0.201, "highest_NQR_line_MHz": 0.155}, "H2": {"Vzz_1e21_V_per_m2": 2.71, "asymmetry": 0.04, "isotope": "2H", "quadrupole_coupling_size_MHz": 0.187, "highest_NQR_line_MHz": 0.142}, "H3": {"Vzz_1e21_V_per_m2": 2.76, "asymmetry": 0.03, "isotope": "2H", "quadrupole_coupling_size_MHz": 0.191, "highest_NQR_line_MHz": 0.144}, "H4": {"Vzz_1e21_V_per_m2": 2.77, "asymmetry": 0.18, "isotope": "2H", "quadrupole_coupling_size_MHz": 0.191, "highest_NQR_line_MHz": 0.152}, "H5": {"Vzz_1e21_V_per_m2": 2.83, "asymmetry": 0.05, "isotope": "2H", "quadrupole_coupling_size_MHz": 0.196, "highest_NQR_line_MHz": 0.149}, "H6": {"Vzz_1e21_V_per_m2": 2.74, "asymmetry": 0.09, "isotope": "2H", "quadrupole_coupling_size_MHz": 0.189, "highest_NQR_line_MHz": 0.146}, "O": {"Vzz_1e21_V_per_m2": -13.5, "asymmetry": 0.41, "isotope": "17O", "quadrupole_coupling_size_MHz": 8.36, "highest_NQR_line_MHz": 2.43}, "N": {"Vzz_1e21_V_per_m2": -6.02, "asymmetry": 0.38, "isotope": "14N", "quadrupole_coupling_size_MHz": 2.97, "highest_NQR_line_MHz": 2.51}, "Cl": {"Vzz_1e21_V_per_m2": 34.3, "asymmetry": 0.09, "Vzz_axis": "towards a neighbouring C", "isotope": "35Cl", "quadrupole_coupling_size_MHz": 67.8, "highest_NQR_line_MHz": 33.9}}}, "ground_state": {"method": "r²SCAN+rVV10", "program": "dft", "energy_above_hull_meV_per_atom": 254, "magnetic_order": "none"}, "notes_on_the_results": {"notes": ["Among the atoms of Cl, Vzz lies along 2 different directions.", "By Löwdin's projections, Cl's p orbital along the axis of Vzz holds 1.29 electrons, and the two across it 1.94 each on average. These counts move charge from anions to cations, so they compare only between sites with like neighbours, and to about 0.03 electron. In our tests such counts followed large changes of a gradient, but not always those of about 10%.", "Where the asymmetry is near 1, Vzz's sign and axis say little.", "The remaining notes are on the crystal's structure and ground state.", "Its cell's a ends 7% shorter than in the measured structure from which it began. The calculation leaves out thermal and zero-point expansion."]}, "run_times": {"this_property": ["r²SCAN+rVV10 single point with electric field gradients (68 atoms, 56 k-points): 19 s on 16 vCPUs (AMD EPYC).", "r²SCAN+rVV10 single point (68 atoms, 56 k-points): 36 s on 16 vCPUs (Intel Xeon).", "Together these used 15 vCPU-minutes."]}}